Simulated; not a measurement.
{"formula": "MoSeS", "space_group": "P6_3/mmc", "property": "random alloy", "of": {"alloy": "Mo(Se1-xSx)2", "x": 0.5}, "method": {"name": "r²SCAN+rVV10 on a special quasirandom cell of 108 atoms, at 0 K and without the entropy of mixing; the gap is HSE06's without spin–orbit coupling, self-consistent on one k-point, plus what a dense mesh adds in the end members, and with degenerate band edges averaged", "program": "The DFT code, and icet 4.0 for the arrangement", "known_error": "In our tests on 150 semiconductors to which it gave 1 to 4 eV, HSE06 missed the measured gap by 0.3 eV on average, and was up to about 1 eV too narrow in ionic ones; in 15 alloys, mostly of tetrahedral semiconductors, its bowing was 0.2 eV off on average."}, "notes": ["The distances are means over each shared site's 3 nearest atoms.", "The formation energy is relative to bcc Mo, orthorhombic S₈ and trigonal Se.", "Coordinates of k are in the reciprocal axes of the conventional cell."], "structure": {"cell": {"a": 3.236, "c": 12.865}, "sites": [["Mo", "2c", "1/3", "2/3", 0.25], [{"Se": 0.5, "S": 0.5}, "4f", "1/3", "2/3", 0.6251]], "relaxed_in": "r²SCAN+rVV10", "starting_structure": "one between the relaxed MoSe2 and MoS2, both begun in the structure of MoSe2, which is a calculated one from the Materials Project"}, "values": {"band_gap_eV": 1.45, "band_gap_with_spin_orbit_eV": 1.44, "gap_type": "indirect", "valence_top_at": "Γ", "conduction_bottom_at": "near k = (0.18, 0.18, 0)", "least_direct_gap_eV": 1.92, "gaps_to_the_conduction_edge_at_other_points_eV": {"K": 1.52}, "bowing_at_this_x_eV": -0.02, "end_members_gaps_in_this_structure_eV": {"MoSe2": 1.39, "MoS2": 1.47}, "mixing_energy_meV_per_atom": 2.4, "interaction_parameter_eV_per_shared_site": 0.014, "formation_energy_eV_per_atom": -0.871, "density_g_per_cm3": 5.89, "volume_Å3_per_atom": 19.45, "volume_above_vegards_law_percent": 0.6, "mean_nearest_neighbour_distances_Å": {"Mo–Se": 2.53, "Mo–S": 2.41}}, "measured": ["Measured on MoSSe (P3m1): optical gap 1.68 eV (film, 1 layer, photoluminescence).", "Measured on MoSSe (Janus 1H monolayer, P3m1): optical gap 1.75 eV (monolayer, 77 K, photoluminescence)."], "ground_state": {"method": "r²SCAN+rVV10", "program": "dft", "energy_above_hull_meV_per_atom": 2}, "notes_on_the_results": {"notes": ["The structure is the supercell's average, in MoSe2's symmetry, and the atoms lie up to 0.13 Å from its sites. A learned potential took the relaxation's first steps, and DFT finished it.", "Another structure of this formula, one from the Materials Project in space group P-6m2, lies 10 meV per atom above the crystal."]}, "run_times": {"this_property": ["r²SCAN+rVV10 single point, 5 runs (6 atoms): from 12 s (144 k-points) to 23 s (98 k-points, spin-polarised) on 4 vCPUs, summing to 85 s.", "r²SCAN+rVV10 relaxation, 7 runs (6 atoms): from 18 s (72 k-points, 4 steps) to 54 s (98 k-points, 10 steps) on 4 vCPUs, summing to 3.9 min.", "r²SCAN+rVV10 relaxation (108 atoms, 2×2×2 k-mesh, 6 steps): 42 min on 16 vCPUs (AMD EPYC).", "r²SCAN+rVV10 single point with band energies, 8 runs (6 atoms): from 7 s (300 k-points, bands at 8 k-points) to 14 s (300 k-points, bands at 97 k-points) on 4 vCPUs, summing to 73 s.", "r²SCAN+rVV10 single point with band energies (108 atoms, 1 k-point, bands at 5 k-points): 8.0 min on 16 vCPUs (Intel Xeon).", "The learned potential PET-MAD, first guess at the structure, which DFT may not use (6 atoms): 11 s on 4 vCPUs (Intel Xeon).", "The learned potential PET-MAD, relaxations of the shaken end members, with the choice of their supercell (108 atoms): 34 s on 4 vCPUs (Intel Xeon).", "HSE06 single point with band energies, 4 runs (6 atoms, bands at 3 k-points): from 20 s (18 k-points) to 64 s (128 k-points) on 16 vCPUs, summing to 2.5 min.", "icet and the learned potential PET-MAD, search for a special quasirandom structure, and its relaxation to start DFT from (108 atoms): 46 s on 4 vCPUs (Intel Xeon).", "r²SCAN+rVV10+SOC single point with band energies, 2 runs (6 atoms, 18 k-points, bands at 3 k-points): 21 to 45 s each on 4 vCPUs.", "HSE06 single point with unfolded bands (108 atoms, 1 k-point, bands at 3 k-points): 18 min on 32 vCPUs (AMD EPYC).", "Together these used 24 vCPU-hours.", "Its runs, timed or not, include those on its pure end members."]}}